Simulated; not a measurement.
{"fragment": "AlH3(N(CH3)3)", "formula": "AlC3H12N", "covered_by": "Cl*, 6 in the cell, or 5.6 a nm²", "face": "RuAl(100)", "about": "Part of a network of reactions for the thermal atomic layer deposition of RuAl on itself. The slab was cut from the crystal at rev-vdW-DF2's lattice (a = 2.993 Å), and is 8.8 Å thick, with its lowest 57% of atoms held and Al outermost. In rev-vdW-DF2 it had the lowest surface energy of 8 endings of 5 low-index faces that aren't polar, each in its smallest cell, at chemical potentials midway between those of the film's equilibria with its two neighbouring solids. In rev-vdW-DF2's tests of this slab with Cl, CO and an adatom, a finer k-mesh than the energies' moved an energy of adsorption by up to 0.02 eV (0.9%), a wider cell (where the site was the same) by 0.02 eV (0.9%), and more held layers by 0.02 eV (1.2%), where the percentages are of those energies' mean size.", "method": "Plane-wave PAW DFT in our DFT code. rev-vdW-DF2 made the structures and vibrations, from starts that learned potentials proposed, and r²SCAN+rVV10, optB88-vdW and RPBE are single points on those structures. optB88-vdW is close kin to rev-vdW-DF2, so their agreement shows little. RPBE has no dispersion, so it binds large fragments too weakly, to the slab and to each other. A star marks what is adsorbed. Energies are electronic, with no zero-point energy unless they say so. PET-MAD ran with D3 dispersion. The slab is Al48Ru36, with its lowest 48 atoms held, in a cell of 1.07 nm² by 27.5 Å, with a dipole correction. Its k-mesh is 2×2 shifted for structures and 3×3 for energies, which are extrapolated from a Gaussian smearing of 0.2 eV. Each energy had a search for lower electronic states. rev-vdW-DF2's also tested for a magnet, and the other methods have spin only where it found one. In a bond or a structure the slab's atoms are marked (s) and the layer's (l), and z is from the slab's highest atom under the layer alone. Atoms count as bonded within 1.22 times the sum of their covalent radii plus 0.1 Å, and hollows of different stacking aren't told apart. Wavenumbers are with the slab held still, so by the reduced mass the stretch of a bond to one of its atoms is too low, by up to about half where that atom is much the lighter. The layer is held still too, so the stretch of a heavy atom's bond to one of its light atoms can be several times too low. The layer's copies are spectators, and whatever the equation names is added to them. Every structure has that same count, which stay whole on the slab but are arranged anew, and its energy is taken against the layer alone, as its own search arranged it, which needn't be the lowest way. What is added can squeeze the spectators into the rest of a small cell, which can cost more than on a wide face at this coverage. Only a metal atom that is added, bare or in a complex, may bond to spectators, and not if one of its ligands is their like. Any other bond to one counts as another species, and so as another step. Whether such a layer would form, or last at a process's temperature, isn't tested here.", "the_layer_alone_in_rev-vdW-DF2": {"copies_by_their_bonds": {"Cl to 1 Al": 3, "Cl to 2 Al": 3}}, "known_errors": ["Against 9 binding energies of H, O and small molecules on Ru, Rh and Ir, derived from measurements, the mean absolute error was 0.33 eV (29% of the mean size) in rev-vdW-DF2, 0.49 (43%) in r²SCAN+rVV10, 0.33 (29%) in optB88-vdW and 0.29 (25%) in RPBE. In rev-vdW-DF2, all of them were too strong. RPBE's error is mostly that of NH₃ and two alkanes, which it binds too weakly or not at all. In rev-vdW-DF2, 7 differences between them of over 0.2 eV (0.61 on average) were 25% off, and 100% had the right sign. So rev-vdW-DF2 missed our pass mark (0.2 eV and 25%, with differences under 50% off and 85% right in sign). Trends between faces are barely tested. No measured case had a halogen, a precursor or a large ligand, or was on Mo or a compound.", "In all 26 whole reactions that were checked against tabulated enthalpies (of metal halides, carbonyls and RuO₄), all four methods put the way from the gaseous precursor to the film too far uphill, by a mean 1.6 to 1.9 eV a molecule (47% to 57% of the mean size). Their spread doesn't show this error, and how it's shared among the steps is unknown.", "That check is of clean faces. Among spectators only two values were checked, water's binding among O on Ru and CO's barrier to burning among O on Rh (with 0.44 of a layer, against the measured 0.5), and the mean absolute error was 0.18 eV (20% of the mean size) in rev-vdW-DF2, 0.33 (37%) in r²SCAN+rVV10, 0.18 (21%) in optB88-vdW and 0.27 (30%) in RPBE. These are too few for a pass.", "A lower arrangement may exist. A fragment that is no step's reactant has seldom had such a start.", "Of 161 random states and tops on covered faces, a search twice as long from another seed found one lower by over 0.1 eV for 29 (18%), by 1.12 eV at most, and only a higher one for 25. It found one for 1 of the 2 that had none.", "In 14 random cases with no spin in the narrower cells, VASP's r²SCAN+rVV10 gave the saddles' heights over their two ends within 0.008 eV of this program's on average (1.0% of their mean size), and 0.04 eV at worst."], "search": "The learned potential PET-MAD relaxed 56 starts, and then 32 changes to the lowest. The starts brought the free molecule down onto the layer or into a hole in it, or took its poses from the clean face, so a lower form may lie behind a barrier. Another learned potential relaxed the lowest again. DFT relaxed 3 of the proposed structures.", "reaction": "AlH3(N(CH3)3)(g) → AlH3(N(CH3)3)*", "its_energy_eV": {"covered": {"rev-vdW-DF2": -3.17, "r²SCAN+rVV10": -3.54, "optB88-vdW": -3.22, "RPBE": -2.02, "range": "1.52 eV, 51% of their mean size (0.37 eV without RPBE)", "signs": "agree"}, "clean": {"rev-vdW-DF2": -2.11, "r²SCAN+rVV10": -2.33, "optB88-vdW": -2.07, "RPBE": -1.28}}, "rise_from_the_clean_face_eV": {"rev-vdW-DF2": -1.06, "r²SCAN+rVV10": -1.2, "optB88-vdW": -1.15, "RPBE": -0.75, "range": "0.45 eV, 43% of their mean size (0.14 eV without RPBE)", "signs": "agree"}, "entrance": "PET-MAD pressed the molecule through the layer onto the slab and lifted it off in several ways, and DFT relaxed only the highest point of the lowest one or two, with the height of its centre held and springs that keep its bonds from stretching far, which can raise it. A point whose layer then moved by over 0.8 Å is passed over, so the easiest way in may be lower. It lay 2.2 Å from the slab, and at -1.01 eV against the free molecule in rev-vdW-DF2. So no clear barrier over the gas was seen, but the potential may hide one further in. In rev-vdW-DF2 it takes 1.1 eV/Å to hold it there, so it's on a steep slope, and the top lies elsewhere. The layer moved by up to 0.4 Å in that relaxation, so a point further in may lie higher.", "in_rev-vdW-DF2": {"bonded": "Al to 4 Al and 1 Ru; H to 1 Al (×3); Al to a spectator's Cl", "bonded_on_the_clean_face": "Al to 4 Al and 1 Ru; H to 1 Al (×3)", "bonds_to_the_slab_Å": {"Al1–Al(s)": [2.75, 2.8, 2.82, 3.03], "Al1–Ru(s)": [3.16], "H15–Al(s)": [1.75], "H16–Al(s)": [1.76], "H17–Al(s)": [1.7]}, "own_bonds_Å": {"Al1–N6": 2.08, "C2–N6": 1.49, "N6–C7": 1.49, "N6–C11": 1.49, "Al1–H15": 1.75, "Al1–H16": 1.75, "Al1–H17": 1.73}, "bader_charge_e": -0.2, "bader_charges_e": {"Al1": 2.21, "C2": 0.28, "N6": -1.12, "C7": 0.26, "C11": 0.28}, "work_function_eV": {"the_layer_alone": 5.76, "with_it": 4.16}, "wavenumbers_cm-1": "49 63 92 131 188 206 249 281 296 306 314 344 415 425 513 571 707 742 798 964 974 1036 1085 1086 1199 1217 1218 1219 1223 1267 1336 1384 1396 1397 1431 1434 1437 1438 1457 1461 1468 1623 2934 2938 2944 3016 3021 3021 3049 3050 3066", "to_the_nearest_spectators_Å": ["Al1–Cl(l) 2.37", "H9–Cl(l) 2.76", "H10–Cl(l) 3.00"], "structure_Å": "Al1 0.00 0.00 1.71; C2 0.52 -1.12 4.41; H3 0.48 -2.10 3.91; H4 1.54 -0.73 4.36; H5 0.22 -1.23 5.46; N6 -0.42 -0.18 3.73; C7 -1.81 -0.72 3.91; H8 -2.02 -0.82 4.99; H9 -2.54 -0.04 3.45; H10 -1.88 -1.71 3.43; C11 -0.35 1.16 4.37; H12 -0.57 1.07 5.45; H13 -1.09 1.83 3.91; H14 0.65 1.58 4.24; H15 0.43 -1.69 1.58; H16 -0.31 1.72 1.59; H17 -1.68 -0.32 1.45; Ru(s) 0.22 0.07 -1.44; Al(s) -1.92 -0.36 -0.22; Al(s) 0.60 -2.02 -0.13; Al(s) 2.34 0.48 -0.16; Al(s) -0.25 2.13 -0.12; Cl(l) 2.27 0.51 2.16; Cl(l) -4.34 1.58 2.14; Cl(l) -1.30 -4.36 2.15"}, "run_times": ["a search for a fragment's layers with the learned potential PET-MAD (104 atoms): 2,814 s on 16 vCPUs (AMD EPYC).", "anneals by molecular dynamics, and relaxations with a learned potential, and not DFT (90 atoms): 114 s on one shared H100.", "relaxations with a learned potential, and not DFT, 2 runs (90 to 107 atoms): 2 s each on one shared H100.", "rev-vdW-DF2 relaxation of a slab in our DFT code, 8 runs (90 to 107 atoms): 58 to 541 s each on 16 vCPUs (AMD EPYC, Intel Xeon).", "rev-vdW-DF2 single point on a slab in our DFT code, with a search for lower electronic states, 8 runs (90 to 107 atoms): 28 to 415 s each on 16 vCPUs (AMD EPYC, Intel Xeon).", "a search for a fragment's poses with the learned potential PET-MAD (101 atoms): 1,274 s on 16 vCPUs (AMD EPYC).", "a search for a fragment's poses among spectators with the learned potential PET-MAD (107 atoms): 1,486 s on 16 vCPUs (Intel Xeon).", "r²SCAN+rVV10 single point on a slab in our DFT code, with a search for lower electronic states, 4 runs (90 to 107 atoms): 190 to 437 s each on 16 vCPUs (AMD EPYC, Intel Xeon).", "optB88-vdW single point on a slab in our DFT code, with a search for lower electronic states, 4 runs (90 to 107 atoms): 83 to 161 s each on 16 vCPUs (Intel Xeon).", "RPBE single point on a slab in our DFT code, with a search for lower electronic states, 4 runs (90 to 107 atoms): 25 to 111 s each on 16 vCPUs (AMD EPYC, Intel Xeon).", "rev-vdW-DF2 force constants of an adsorbate by finite differences in our DFT code, 3 runs (107 atoms): 417 to 603 s each on 16 vCPUs (AMD EPYC).", "rev-vdW-DF2 relaxation with a molecule's height held in our DFT code, with the learned potential PET-MAD choosing the steps, 2 runs (107 atoms): 212 to 279 s each on 16 vCPUs (AMD EPYC, Intel Xeon)."]}